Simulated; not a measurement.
{"what": "The passage of one Hf atom through monolayer h-BN with a six-atom hole (one ring).", "series": ["Metals through monolayer h-BN with a six-atom hole (one ring) (the metal changes)", "Hf through openings in monolayer h-BN (the opening changes)", "Hf through sheets with a six-atom hole (one ring) (the sheet changes)"], "method": "Plane-wave PAW DFT in our DFT code, with a smooth cutoff about 510 eV, Gaussian smearing of 0.01 eV, a dipole correction and a search for lower electronic states at each minimum and top. Structures, and every value that names no other method, are from r²SCAN+rVV10 on Γ alone, at its own lattice constant. The values of HSE06+rVV10, rev-vdW-DF2, RPBE are single points at those structures, and not their own minima or saddles. HSE06's rVV10 has our DFT code's own fitted damping. RPBE has no dispersion. The periodic cell is neutral, with one guest, and the sheet free-standing, with no substrate, metal film or field. Energies are static, with no zero-point or thermal terms, and with collinear spin and no spin–orbit coupling.", "search": "The learned potential PET-MAD-S 1.6 proposed the structures: it dropped the atom on up to ten spots of each face (or of one, where they're alike) and put it at 16 random places in the sheet, all within 3.5 Å of the defect's middle. The minima and tops given here were then relaxed in r²SCAN+rVV10, with every atom free and the cell fixed, the tops by a climbing elastic band. The atom was also dropped into the widest channel in r²SCAN+rVV10 itself. The path is the lowest over all those hops, which may be joined through copies by symmetry. Hops that looked far lower than the highest weren't climbed. No path was tried on which the atom stays behind in place of one of the sheet's, so a lower route may exist.", "lab_check": "The barriers are unchecked, as we found no measured one for a metal's passage through a known opening. Against related measurements, mostly on supported sheets or bulk crystals, r²SCAN+rVV10 missed two of our marks. Taking a top under the free atom's energy plus 0.3 eV as passable, it gave 4 of 5 reported outcomes (3 of them inferred with DFT's help), but not the only one that was blocked, Au at bilayer silica. For K on graphene it gave a binding 46% (0.46 eV) stronger, and a height just over 7% lower, than those on graphite, against marks of 25% and 7%. It met our marks on 6 bond lengths in graphene's holes (1.2% off on average; 4 are EXAFS fits of N-doped carbon powders) and on adatoms' sites and magnetism (5 of 6 right, but not Co's site).", "known_errors": "The search can miss a lower path or minimum. A second one, with other random starts and twice the effort, moved 5 of 58 random cases' barriers by over 0.1 eV: one down by 0.4 eV (53%), and four up by 8 to 14%. Another learned potential led DFT to a barrier over 0.1 eV lower in 2 of 27 (by 4 to 5%), and to such a deeper minimum in 1 of 28 (by 7% of its binding). Cells about twice as large moved 10 barriers by 0.05 eV on average (1.5% of their mean, but 45% of the smallest), and their binding energies by up to 7%, though the cases that depend most on the k-mesh weren't among them. In 4 cases VASP, on the same structures, differed by up to 0.02 eV in the barrier (at most 8%) and up to 0.13 eV in the binding energy (29% of that one).", "definitions": "A minimum counts if the guest has pulled none of the sheet's atoms from its place and lies within 4.3 Å of the defect's axis, or else only where no other was found. A landing is the lowest such one that an atom dropped from that side relaxed into, which can lie within the sheet, or at which the proposed paths stopped at over 0.5 Å from the middle on that side, if the way from there has the same top. A barrier is the path's top over that landing, so it leaves out the energy to get away again afterwards. The binding energy is the free atom's and the empty sheet's, less that of the deepest minimum that counts, which needn't lie on the path. A height is over the sheet's middle plane, as that lies about the atom. The solid metal is hcp Hf.", "empty_sheet": {"cell": "B33N33", "unstrained_lattice_constant_A": 2.499, "faces_are_alike": true, "widest_straight_channel_radius_to_the_nuclei_A": 2.84, "buckling_A": 0.01, "cell_moment_muB": {"r²SCAN+rVV10": 0.0, "HSE06+rVV10": 0.0, "rev-vdW-DF2": 0.0, "RPBE": 0.0}, "highest_filled_and_lowest_empty_level_from_the_upper_vacuum_eV": {"r²SCAN+rVV10": [-5.41, -2.42], "HSE06+rVV10": [-6.14, -2.23]}, "about": "This is the lowest form that was found from starts near the plain cut. One whose atoms have hopped to other sites could be lower.", "largest_move_as_the_opening_relaxed_A": 0.33}, "free_atom_moment_muB": {"r²SCAN+rVV10": 2.0, "HSE06+rVV10": 2.0, "rev-vdW-DF2": 2.0, "RPBE": 2.0}, "outcome": "From above the atom relaxes as far as it does from below, so no barrier was found on the way in. What holds it back is the depth of its minimum. In r²SCAN+rVV10 the opening holds the atom 7.6 eV more tightly than the perfect sheet does, so getting away costs more than passing.", "energies": {"barrier_from_above_eV": {"r²SCAN+rVV10": 0.0}, "binding_energy_eV": {"r²SCAN+rVV10": 8.46, "HSE06+rVV10": 8.34, "rev-vdW-DF2": 8.16, "RPBE": 7.63}, "deepest_minimum_over_the_solid_metal_eV": {"r²SCAN+rVV10": -1.77}, "deepest_minimum_over_an_adatom_on_the_perfect_sheet_eV": {"r²SCAN+rVV10": -7.59, "HSE06+rVV10": -7.56, "rev-vdW-DF2": -7.39, "RPBE": -7.51}}, "agreement": {"binding_energy": "The 4 functionals span 0.83 eV (10% of r²SCAN+rVV10's value), and agree on the sign."}, "landing_from_above": {"height_A": 0.0, "nearest_neighbours_A": {"N": [2.12], "B": [2.4]}, "guest_hirshfeld_moment_muB": 0.71, "guest_bader_charge_e": 1.6, "largest_move_of_a_sheet_atom_A": 0.33, "cell_moment_muB": {"r²SCAN+rVV10": 0.0, "HSE06+rVV10": 0.0, "rev-vdW-DF2": 2.0, "RPBE": 0.0}, "highest_filled_and_lowest_empty_level_from_the_upper_vacuum_eV": {"r²SCAN+rVV10": [-4.67, -3.28], "HSE06+rVV10": [-5.0, -3.23]}}, "structures": {"about": "Cartesian positions in Å, from r²SCAN+rVV10, of the guest and of 24 of the sheet's atoms about its way.", "cell": [[14.996, 0.0, 0.0], [-7.498, 12.987, 0.0], [0.0, 0.0, 14.0]], "empty": ["B -1.15 3.59 0.00", "N 0.00 2.84 0.00", "B 2.54 -2.80 0.00", "N 3.76 -3.61 0.00", "N 2.46 -1.42 0.00", "B 2.79 1.61 0.00", "N 3.77 0.70 0.00", "B 1.15 3.59 0.00", "N 2.49 2.91 0.01", "B 3.69 -0.80 0.00", "N -3.76 -3.61 0.00", "N -5.00 -1.45 0.00", "B -5.03 1.44 0.00", "N -3.77 0.70 0.00", "B -1.27 -5.08 0.00", "B -2.54 -2.80 0.00", "N -1.28 -3.61 0.00", "B -3.69 -0.80 0.00", "N -2.46 -1.42 0.00", "B -2.79 1.61 0.00", "N -2.49 2.91 -0.01", "B 1.27 -5.08 0.00", "B 0.00 -3.22 0.00", "N 1.28 -3.61 0.00"], "landing_from_above": ["Hf -0.48 -0.53 0.00", "B -1.19 3.55 0.01", "N 0.01 2.79 0.01", "B 2.44 -2.81 0.00", "N 3.71 -3.58 0.00", "N 2.38 -1.38 -0.01", "B 2.81 1.63 0.00", "N 3.77 0.70 0.00", "B 1.16 3.58 0.01", "N 2.49 2.92 0.00", "B 3.65 -0.78 -0.01", "N -3.74 -3.60 -0.01", "N -4.97 -1.45 -0.01", "B -5.00 1.44 0.00", "N -3.75 0.71 0.00", "B -1.25 -5.07 0.00", "B -2.48 -2.87 -0.01", "N -1.26 -3.64 0.00", "B -3.69 -0.74 -0.01", "N -2.40 -1.42 -0.01", "B -2.56 1.47 0.00", "N -2.49 2.87 0.01", "B 1.24 -5.04 0.00", "B -0.03 -2.89 0.00", "N 1.21 -3.60 0.00"]}, "run_times": ["relaxation with r²SCAN+rVV10 in our DFT code (2 atoms): 4 s on 8 vCPUs (AMD EPYC).", "starting structures, relaxed by the learned potential PET-MAD-S 1.6 (66 atoms): 75 s on 4 vCPUs (AMD EPYC).", "r²SCAN+rVV10 relaxations in our DFT code, with searches for lower electronic states, 22 runs (66 to 67 atoms): 25 to 881 s each on 16 vCPUs (AMD EPYC, Intel Xeon).", "a search for resting places and paths, by the learned potential PET-MAD-S 1.6 (67 atoms): 104 s on 8 vCPUs (Intel Xeon).", "single points in our DFT code, with searches for lower electronic states, by r²SCAN+rVV10, rev-vdW-DF2, RPBE, 3 runs (1 to 67 atoms): 45 to 325 s each on 16 vCPUs (AMD EPYC).", "HSE06+rVV10 single point in our DFT code, started from r²SCAN+rVV10's, with searches for lower electronic states (67 atoms): 19 s on one H100.", "HSE06+rVV10 single point in our DFT code, started from r²SCAN+rVV10's, with searches for lower electronic states, 2 runs (1 to 66 atoms): 15 to 21 s each on one H200.", "r²SCAN+rVV10 relaxation of the solid metal in our DFT code (2 atoms): 15 s on 8 vCPUs (AMD EPYC)."]}